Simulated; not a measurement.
{"formula": "Zn3Sb2", "space_group": "C2/m", "property": "phonon spectrum", "method": {"name": "harmonic phonons by finite displacements in r²SCAN+rVV10", "program": "Our DFT code for the forces and phonopy 4.13 for the interpolation, with our own scripts for the force constants and sums", "known_error": "In our tests on crystals that r²SCAN makes metals without moments, the entropy at 298 K was typically 2% from the measured one and at worst 13% too low (13 crystals), the highest optical frequency at Γ, without any longitudinal shift, typically 4% and at worst 14% (14), and the zone's boundary wasn't tested."}, "notes": ["The force constants are from frozen waves at 6 distinct wavevectors, on a superlattice that is at least 8 Å across. The softest waves were calculated again with more k-points.", "The electrons are smeared by 0.15 eV, which weakens any anomaly that comes from the Fermi surface.", "The sums over the modes are given whether or not the crystal survives to each temperature, and leave out anharmonicity, thermal expansion and the electrons' part.", "The k-points can move a metal's low modes far: in our tests a denser mesh raised one by half in one metal, and made a large imaginary one real in another.", "An instability that the Fermi surface causes between the calculated wavevectors could be missed, as could a weak one to a uniform strain.", "The Debye temperature is that of a Debye spectrum with the same mean frequency, and can lie far from the usual one, which rests on the sound waves.", "Wavevectors q are in the reciprocal axes of the conventional cell.", "The values leave out spin–orbit coupling."], "caution": "Some of these results are doubtful; see the notes after them.", "structure": {"cell": {"a": 16.453, "b": 4.404, "c": 7.574, "beta": 115.76}, "sites": [["Zn", "4i", 0.0398, 0, 0.3827], ["Zn", "4i", 0.2109, 0, 0.547], ["Zn", "4i", 0.3622, 0, 0.0239], ["Sb", "4i", 0.1382, 0, 0.8018], ["Sb", "4i", 0.3894, 0, 0.7106]], "relaxed_in": "r²SCAN+rVV10", "starting_structure": "a calculated one from the Open Quantum Materials Database"}, "values": {"has_imaginary_modes": null, "highest_frequency_cm-1": 237, "optical_frequencies_at_gamma_cm-1": [8, 24, 35, 36, 40, 47, 47, 55, 82, 90, 95, 101, 115, 140, 144, 153, 153, 154, 164, 175, 191, 209, 212, 229, 231, 232, 235], "frequencies_at_zone_boundary_cm-1": {"q = (1, 0, 0)": [14, 22, 22, 26, 32, 36, 41, 42, 42, 62, 69, 89, 97, 98, 107, 111, 134, 135, 152, 153, 156, 158, 182, 187, 210, 211, 229, 231, 232, 237], "q = (1, 0, 1/2)": [27, 30, 36, 37, 41, 44, 44, 48, 50, 70, 79, 95, 97, 97, 101, 105, 107, 115, 152, 156, 158, 163, 188, 190, 212, 219, 227, 229, 229, 234], "q = (0, 0, 1/2)": [28, 30, 32, 35, 37, 43, 46, 46, 55, 67, 80, 81, 82, 95, 102, 104, 122, 126, 153, 154, 162, 174, 180, 190, 210, 216, 227, 229, 229, 233], "q = (1/2, 1/2, 1/2)": [32, 35, 37, 40, 41, 49, 54, 63, 64, 82, 83, 86, 94, 118, 131, 132, 140, 140, 149, 151, 160, 163, 180, 188, 209, 210, 215, 218, 229, 232], "q = (1/2, 1/2, 0)": [42, 46, 47, 51, 55, 60, 61, 66, 67, 79, 82, 92, 93, 114, 119, 120, 130, 134, 151, 153, 157, 158, 178, 187, 205, 206, 220, 220, 228, 231]}, "dispersion_cm-1": {"(ζ, 0, 0)": {"ζ = 0": [0, 0, 0, 8, 24, 35, 36, 40, 47, 47, 55, 82, 90, 95, 101, 115, 140, 144, 153, 153, 154, 164, 175, 191, 209, 212, 229, 231, 232, 235], "ζ = 1/2*": [8, 13, 18, 29, 31, 35, 39, 42, 46, 48, 60, 83, 94, 96, 106, 112, 138, 140, 152, 152, 155, 162, 179, 188, 210, 211, 229, 230, 231, 237], "ζ = 1": [14, 22, 22, 26, 32, 36, 41, 42, 42, 62, 69, 89, 97, 98, 107, 111, 134, 135, 152, 153, 156, 158, 182, 187, 210, 211, 229, 231, 232, 237]}, "(0, ζ, 0)": {"ζ = 0": [0, 0, 0, 8, 24, 35, 36, 40, 47, 47, 55, 82, 90, 95, 101, 115, 140, 144, 153, 153, 154, 164, 175, 191, 209, 212, 229, 231, 232, 235], "ζ = 1/2*": [41, 45, 47, 53, 57, 57, 62, 66, 67, 80, 81, 93, 93, 114, 118, 120, 130, 133, 152, 153, 157, 158, 178, 188, 205, 206, 219, 222, 227, 232], "ζ = 1": [14, 22, 22, 26, 32, 36, 41, 42, 42, 62, 69, 89, 97, 98, 107, 111, 134, 135, 152, 153, 156, 158, 182, 187, 210, 211, 229, 231, 232, 237]}, "(0, 0, ζ)": {"ζ = 0": [0, 0, 0, 8, 24, 35, 36, 40, 47, 47, 55, 82, 90, 95, 101, 115, 140, 144, 153, 153, 154, 164, 175, 191, 209, 212, 229, 231, 232, 235], "ζ = 1/4*": [20, 20, 22, 29, 38, 41, 43, 47, 48, 51, 58, 81, 89, 95, 103, 115, 124, 136, 153, 154, 161, 169, 178, 190, 210, 214, 228, 230, 231, 233], "ζ = 1/2": [28, 30, 32, 35, 37, 43, 46, 46, 55, 67, 80, 81, 82, 95, 102, 104, 122, 126, 153, 154, 162, 174, 180, 190, 210, 216, 227, 229, 229, 233]}}, "density_of_states": {"bin_width_cm-1": 20, "percent_of_modes": [1, 10, 15, 8, 10, 7, 7, 10, 6, 5, 8, 12]}, "mean_frequency_cm-1": 122, "mean_frequency_by_element_cm-1": {"Zn": 124, "Sb": 118}, "debye_temperature_of_the_mean_frequency_K": 233, "widest_gap_cm-1": 11, "branch_groups": [{"branches": 24, "range_cm-1": [0, 193], "kinetic_energy_percent": {"Zn": 57, "Sb": 43}}, {"branches": 6, "range_cm-1": [204, 237], "kinetic_energy_percent": {"Zn": 72, "Sb": 28}}], "zero_point_energy_meV_per_atom": 22.6, "vibrational_free_energy_meV_per_atom": {"50 K": 21, "100 K": 14, "200 K": -15, "298 K": -54, "600 K": -220, "1000 K": -500}, "vibrational_entropy_J_per_K_mol_atoms": {"50 K": 8.6, "100 K": 19.3, "200 K": 34.1, "298 K": 43.5, "600 K": 60.6, "1000 K": 73.3}, "isochoric_heat_capacity_J_per_K_mol_atoms": {"50 K": 11.7, "100 K": 18.9, "200 K": 23.0, "298 K": 24.0, "600 K": 24.7, "1000 K": 24.9}, "isochoric_specific_heat_at_298_K_J_per_g_K": 0.273, "mean_on_site_force_constant_N_per_m": {"Zn": 79, "Sb": 126}, "rms_displacement_along_one_axis_at_298_K_Å": null, "rms_displacement_along_one_axis_at_0_K_Å": null, "rms_displacement_by_axis_at_298_K_Å": null}, "measured": ["Measured on Zn3Sb2 (phase not stated): standard entropy 256 J/(mol K) (298 K).", "Measured on Zn3Sb2 (phase not stated): standard entropy 256 J/(mol K), or 51.2 J/(K·mol of atoms) (298 K)."], "ground_state": {"method": "r²SCAN+rVV10", "program": "our DFT code", "energy_above_hull_meV_per_atom": 23, "magnetic_order": "none"}, "notes_on_the_results": {"notes": ["No mode is imaginary at the wavevectors that were calculated. Between them the interpolation dips to 4i cm⁻¹ in a few modes, which is probably its own error.", "The mode of 8 cm⁻¹ at Γ is within the calculation's noise of zero, and so might be imaginary.", "The zone's boundary is listed only where a wave doubles the cell. The softest mode there has 63% of its kinetic energy on Sb and 37% on Zn, and moves the atoms mostly along b.", "The displacements are unsettled and may be far off, and the sums at 50 to 200 K are less sure than the rest, since they rest on the longest waves, which the interpolation makes too soft.", "It's calculated as a metal, without LO–TO splitting, so if the real crystal has a gap, the top of each band of modes may be too low.", "The dispersion's lines are in the reciprocal axes of the conventional cell, and run from Γ up to the wave that doubles the primitive cell. A point with * is interpolated, which is least sure for the lowest branches, and can make a real mode imaginary. On a superlattice under 10 Å across, a low mode with * can be off by half or more, as one was in our test of HfVGe. Here the interpolation may well make the lowest modes too soft.", "The remaining notes are on the crystal's structure and ground state.", "Only estimates put some other structures of this formula higher, so one may still be lower. They rest partly on stored DFT results in ABINIT's r²SCAN and our DFT code's r²SCAN, shifted by a fit to the scale of our DFT code's r²SCAN+rVV10, and partly on a structure that a learned potential relaxed, and DFT didn't.", "The ground state's bands, in r²SCAN+rVV10, touch or overlap only slightly, and that functional can close a real gap."]}, "run_times": {"this_property": ["Our DFT code, r²SCAN+rVV10 single point, 114 runs: from 12 s (10 atoms, 288 k-points) to 2.3 min (20 atoms, 320 k-points) on 16 vCPUs, summing to 1.8 h.", "phonopy, phonon spectrum and thermal properties from given force constants (10 atoms): 2 s on 4 vCPUs (Intel Xeon).", "phonopy, phonon density of states from given force constants (10 atoms): 1 s on 4 vCPUs (Intel Xeon).", "phonopy, phonon dispersion from given force constants (10 atoms): 1 s on 4 vCPUs (Intel Xeon).", "Together these used 29 vCPU-hours."]}}